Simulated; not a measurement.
{"formula": "Ag2In2TeS3", "space_group": "C2", "property": "band gap under pressure", "method": {"name": "r²SCAN+rVV10, from cells of slightly less and more volume with the shape and atoms relaxed, at 0 K", "program": "dft", "known_error": "In our tests of r²SCAN on nine mostly stiff crystals without moments, the gap's dE/d ln V was on average 1.0 eV from the measured one and its dE/dP 7 meV per GPa, though a soft crystal's error per GPa can be many times that."}, "notes": ["The slopes leave out spin–orbit coupling, which can change them.", "The remaining notes are on the crystal's structure and ground state.", "r²SCAN+rVV10 puts Cu's and Ag's filled d levels too high, so such a compound's gap is typically 0.6 to 1.1 eV too narrow, and can close."], "structure": {"cell": {"a": 13.012, "b": 5.93, "c": 6.091, "beta": 116.75}, "sites": [["Ag", "4c", 0.1423, 0, 0.8636], ["In", "4c", 0.1276, 0.4635, 0.3885], ["Te", "2a", 0, 0.7439, 0], ["S", "2b", 0, 0.2295, 0.5], ["S", "4c", 0.2488, 0.2185, 0.2667]], "relaxed_in": "r²SCAN+rVV10", "starting_structure": "a calculated one, made by putting other elements into a structure from the Materials Project or the Crystallography Open Database and relaxing it with the learned potential PET-OMat"}, "values": {"gap_slope_with_pressure_meV_per_GPa": 30.2, "gap_slope_with_log_volume_eV": -1.67, "least_direct_gap_slope_with_log_volume_eV": -1.67, "hydrostatic_bulk_modulus_GPa": 55.3}, "ground_state": {"method": "r²SCAN+rVV10", "program": "dft", "energy_above_hull_meV_per_atom": 43, "band_gap_eV": 0.73, "band_gap_with_spin_orbit_eV": 0.7, "magnetic_order": "none"}, "notes_on_the_results": {"notes": ["With 2% less and more volume (steps of 0.02 in ln V), and the shape and atoms relaxed, the pressure changes by +1.16 and −1.05 GPa, which is a bulk modulus of 55.3 GPa. Each 1% of volume changes a by 0.32%, b by 0.42% and c by 0.24%, and the angles too.", "The r²SCAN+rVV10 gap changes by +35 meV when squeezed and by −32 meV when stretched, so dE/d ln V is −1.67 eV and dE/dP is 30.2 meV per GPa.", "The gap stays direct, so the least direct gap has nearly the same slope."]}, "run_times": {"this_property": ["r²SCAN+rVV10 relaxation in a fixed cell, 9 runs (8 atoms, 200 k-points): from 12 s (3 steps) to 23 s (5 steps) on 16 vCPUs (AMD EPYC), summing to 2.7 min.", "r²SCAN+rVV10 single point with band energies (8 atoms, 120 k-points, bands at 48 k-points): 23 s on 4 vCPUs (AMD EPYC).", "r²SCAN+rVV10 single point with band energies, 2 runs (8 atoms, 120 k-points, bands at 48 k-points): 9 s each on 16 vCPUs (AMD EPYC).", "Together these used 49 vCPU-minutes."]}}